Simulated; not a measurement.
{"formula": "Ba4Nb2O9", "space_group": "P6_3/m", "property": "electronic permittivity and Born charges", "method": {"name": "HSE06 perturbation theory, with the ions held, on the structure from r²SCAN", "program": "dft", "known_error": "In our tests of HSE06 on 19 crystals without moments, the electronic permittivity was typically 2% from the measured one, and at worst 35% too low."}, "notes": ["The indices and the reflectance, at normal incidence, hold well below the gap and above the vibrations, and the polarisability is by Clausius and Mossotti's relation. A single permittivity is a mean over directions, and the single index and the reflectance follow from the mean electronic permittivity. The principal indices are listed lowest first, and the birefringence is their spread.", "Tensors have x along a and y in the plane of a and b, and a Born tensor is that of the atom at its site's listed position, with a row for each direction of the field. An element's sites are numbered in the structure's order.", "The structure's stability wasn't tested in HSE06.", "The remaining notes are on the crystal's structure and ground state.", "In a wide-gap oxide of Ti, V, Nb, Ta, Mo or W, the gap in r²SCAN is typically 0 to 15% below the measured edge of absorption, by our tests."], "values": {"electronic_permittivity": 3.57, "refractive_index": 1.89, "principal_refractive_indices": [1.814, 1.925, 1.925], "birefringence": 0.111, "reflectance_below_the_gap": 0.095, "electronic_polarisability_Å3_per_formula_unit": 29.3, "electronic_permittivity_tensor": [[3.71, 0, 0], [0, 3.71, 0], [0, 0, 3.29]], "born_charges_e": [{"site": "Ba1", "mean": 2.61, "tensor": [[3.03, 0.02, 0], [-0.02, 3.03, 0], [0, 0, 1.78]]}, {"site": "Ba2", "mean": 3.25, "tensor": [[2.75, 0.18, 0], [-0.18, 2.75, 0], [0, 0, 4.25]]}, {"site": "Ba3", "mean": 2.72, "tensor": [[3.09, -0.11, 0], [0.11, 3.09, 0], [0, 0, 1.99]]}, {"site": "Nb", "mean": 5.1, "tensor": [[5.43, 0.05, 0], [-0.05, 5.43, 0], [0, 0, 4.43]]}, {"site": "O1", "mean": -2.41, "tensor": [[-1.77, -0.25, 0], [-0.24, -3.11, 0], [0, 0, -2.35]]}, {"site": "O2", "mean": -2.38, "tensor": [[-1.8, -0.48, -0.14], [-0.46, -3.36, -1.08], [-0.09, -1.07, -1.97]]}]}, "structure": {"cell": {"a": 6.09, "c": 16.548}, "sites": [["Ba", "2a", 0, 0, 0.25], ["Ba", "2b", 0, 0, 0], ["Ba", "4f", "1/3", "2/3", 0.1352], ["Nb", "4f", "1/3", "2/3", 0.6591], ["O", "6h", 0.4731, 0.0431, 0.25], ["O", "12i", 0.1102, 0.3554, 0.6088]], "relaxed_in": "r²SCAN", "starting_structure": "a calculated one from the Materials Project"}, "ground_state": {"method": "r²SCAN", "program": "dft", "energy_above_hull_meV_per_atom": 0, "magnetic_order": "none"}, "run_times": {"this_property": ["HSE06 single point (30 atoms, 9 k-points): 38 s on 16 vCPUs (AMD EPYC).", "HSE06 DFPT permittivity and Born charges with their ground state (30 atoms, 9 k-points): 6.0 min on 16 vCPUs (AMD EPYC).", "Together these used 1.8 vCPU-hours."]}}